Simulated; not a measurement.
{"formula": "CuMgFeF6", "space_group": "P4_2nm", "property": "altermagnetism and spin splitting", "method": {"name": "r²SCAN+U (U = 2.5 eV on Fe)", "program": "dft", "known_error": "Its classing of a given order agreed with a second analysis for all 137 antiferromagnets in our tests, so it is as sure as the calculated order and structure."}, "notes": ["In the calculated order, spins are parallel out to 3.19 Å, and opposed in half of the Cu–Fe pairs at 3.65 Å and in all of the Cu–Cu pairs at 4.62 Å. The real crystal's pattern can be another.", "The remaining notes are on the crystal's structure and ground state.", "r²SCAN+U can choose the wrong magnetic order, or give one to a crystal that really has none."], "caution": "The crystal's structure or ground state is in some doubt; see the notes after the results.", "structure": {"cell": {"a": 4.622, "c": 9.605}, "sites": [["Cu", "2a", 0, 0, 0], ["Mg", "2a", 0, 0, 0.3345], ["Fe", "2a", 0, 0, 0.6681], ["F", "4c", 0.202, 0.202, 0.4963], ["F", "4c", 0.1976, 0.1976, 0.1752], ["F", "4c", 0.2028, 0.2028, 0.8326]], "relaxed_in": "r²SCAN+U (U = 2.5 eV on Fe)", "starting_structure": "a calculated one from the Alexandria database"}, "values": {"is_altermagnet": false, "largest_spin_moment_within_a_sphere_μB": 3.57, "best_other_order_less_best_altermagnet_meV_per_magnetic_atom": -14}, "ground_state": {"method": "r²SCAN+U", "program": "dft", "energy_above_hull_meV_per_atom": 32, "magnetic_order": "antiferromagnetic"}, "notes_on_the_results": {"notes": ["It isn't an altermagnet, since a translation takes one spin's atoms to the other's, which makes the two spins' bands the same at every k-point. Of the orders that were searched, the best altermagnet lies 14 meV per Cu or Fe atom higher. That compares the best order of each sort on the structure and k-points of the search's rougher runs, and so leaves out what each gains by relaxing.", "The remaining notes are on the crystal's structure and ground state.", "The crystal has moments on Cu, which has no U, and in our tests on such compounds so narrow a gap in r²SCAN+U was typically a seventh of HSE06's."]}}